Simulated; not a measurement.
{"formula": "VOF", "space_group": "P2_1", "property": "electronic permittivity and Born charges", "method": {"name": "HSE06 perturbation theory, with the ions held, on the structure from r²SCAN+U (U = 1 eV on V), in its magnetic order", "program": "dft", "known_error": "In our tests of HSE06 on 15 magnetic insulators, beside four in which it gave no value or didn't finish, the electronic permittivity was typically 6% from the measured one, and no crystal's mean error was much over 10%, except in two compounds of Eu, whose values were 20 and 51% too high."}, "notes": ["The indices and the reflectance, at normal incidence, hold well below the gap and above the vibrations, and the polarisability is by Clausius and Mossotti's relation. A single permittivity is a mean over directions, and the single index and the reflectance follow from the mean electronic permittivity. The principal indices are listed lowest first, and the birefringence is their spread.", "Tensors have x along a and y in the plane of a and b, and a Born tensor is that of the atom at its site's listed position, with a row for each direction of the field. An element's sites are numbered in the structure's order.", "The structure's stability wasn't tested in HSE06.", "The remaining notes are on the crystal's structure and ground state.", "In our tests on oxides, the gap in r²SCAN with a U missed measured ones by 0.5 eV on average, and was about as often too wide as too narrow.", "r²SCAN+U can choose the wrong magnetic order, or give one to a crystal that really has none."], "caution": "Some of these results are doubtful; see the notes after them.", "structure": {"cell": {"a": 4.623, "b": 4.637, "c": 9.231, "beta": 90.21}, "sites": [["V", "2a", 0.211, 0, 0.0835], ["V", "2a", 0.2208, 0.9912, 0.7487], ["V", "2a", 0.2803, 0.0522, 0.4168], ["O", "2a", 0.0555, 0.1975, 0.9158], ["O", "2a", 0.0651, 0.2054, 0.2517], ["O", "2a", 0.435, 0.8427, 0.583], ["F", "2a", 0.0409, 0.2314, 0.5831], ["F", "2a", 0.4417, 0.7894, 0.9167], ["F", "2a", 0.4627, 0.8174, 0.2492]], "relaxed_in": "r²SCAN+U (U = 1 eV on V)", "starting_structure": "a calculated one from the Alexandria database"}, "values": {"electronic_permittivity": 4.12, "refractive_index": 2.03, "principal_refractive_indices": [1.946, 2.031, 2.107], "birefringence": 0.162, "reflectance_below_the_gap": 0.115, "electronic_polarisability_Å3_per_formula_unit": 4.01, "electronic_permittivity_tensor": [[3.79, 0, 0.05], [0, 4.12, 0], [0.05, 0, 4.44]], "born_charges_e": [{"site": "V1", "mean": 3.6, "tensor": [[3.0, 0.53, 0.23], [0.76, 3.74, 0.06], [0.18, 0.19, 4.08]]}, {"site": "V2", "mean": 3.64, "tensor": [[3.58, 0.55, -0.9], [0.56, 3.44, 0.54], [-0.93, 0.6, 3.9]]}, {"site": "V3", "mean": 3.77, "tensor": [[3.62, 0.61, 0.82], [0.52, 3.58, -0.84], [0.87, -0.82, 4.12]]}, {"site": "O1", "mean": -2.28, "tensor": [[-1.5, 0.68, 0.14], [1.33, -2.64, -0.19], [-0.09, 0.1, -2.69]]}, {"site": "O2", "mean": -2.37, "tensor": [[-2.16, 0.97, -0.67], [1.01, -2.06, -0.06], [-0.15, -0.12, -2.88]]}, {"site": "O3", "mean": -2.42, "tensor": [[-2.3, 1.13, 0.39], [1.02, -2.19, 0.44], [0.12, 0.21, -2.78]]}, {"site": "F1", "mean": -1.32, "tensor": [[-1.29, 0.62, 0.09], [0.64, -1.32, 0.11], [0.02, 0.02, -1.33]]}, {"site": "F2", "mean": -1.31, "tensor": [[-1.56, 0.76, 0.04], [0.62, -1.18, -0.07], [-0.03, 0.11, -1.18]]}, {"site": "F3", "mean": -1.32, "tensor": [[-1.37, 0.64, -0.14], [0.69, -1.36, -0.05], [-0.01, -0.11, -1.22]]}]}, "ground_state": {"method": "r²SCAN+U", "program": "dft", "energy_above_hull_meV_per_atom": 6, "magnetic_order": "ferromagnetic"}, "notes_on_the_results": {"notes": ["Where the gap without exact exchange is narrow or closed, as it is here, HSE06's electronic permittivity can be far off.", "The remaining notes are on the crystal's structure and ground state.", "The crystal lies 6 meV per atom above another structure of this formula, one from our own calculations in space group Pmn2_1."]}, "run_times": {"this_property": ["HSE06 single point (18 atoms, 48 k-points, spin-polarised): 4.5 min on 16 vCPUs (Intel Xeon).", "HSE06 DFPT permittivity and Born charges with their ground state (18 atoms, 48 k-points, further k-points of its own for the field's response, spin-polarised): 13 min on 32 vCPUs (Intel Xeon).", "Together these used 8.1 vCPU-hours."]}}